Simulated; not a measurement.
{"title": "Diffusion of Ru through Ni₃Si, by Ni vacancies", "series": ["Guests in Ni₃Si, on the Ni site", "Ru in silicides, on a metal's site"], "method": "Plane-wave PAW DFT in our DFT code, in a neutral periodic cell of the ideal crystal, of fixed size, at 0 K, with no zero-point energy or spin–orbit coupling. The learned potential PET-MAD-S 1.6 proposed starting structures, and gives none of the values. r²SCAN relaxed them with quicker settings: a 2×2×2 k-mesh, a smearing of 0.2 eV, coarser grids, larger cores for a host's late metals, and plane waves that fade out around 390 eV. r²SCAN's energies are single points at those structures, on a 7×7×7 mesh (interpolated from a coarser one) with that cutoff at 510 eV and a search for lower electronic and magnetic states, and are extrapolated from a smearing of 0.1 eV to none. PBEsol, RPBE and optB86b-vdW gave single points on the coarse mesh, with spin only where r²SCAN has moments and with those structures stretched to each one's own lattice, and take r²SCAN's correction for the mesh.", "search": "The potential found 10 forms and tried 46 paths between them. r²SCAN then made 9 relaxations, screened the saddles that could matter by single points, and made 5 climbing-image elastic bands, from bent starts. No saddle's vibrations were calculated. The search allows one vacancy, within 4.5 Å of the guest, and at most one host atom on a wrong site, so it leaves out clusters of vacancies. This is diffusion through the perfect lattice, while in a real film grain boundaries are often much faster.", "definitions": "The migration barrier is the highest saddle of the lowest path found on which the guest can travel without end, over the defect's lowest form. The pair has to travel as a whole, so the vacancy must also get round the guest, or leave it and come back. A binding energy is positive where the two attract. The activation energies are the highest saddle over the lone guest on its site, with and without the cost of making the vacancy, and hold at low temperature while few guests are paired. But where a vacancy costs less than the binding energy, most guests on these sites are paired in equilibrium, so the one with equilibrium vacancies counts from the pair, and equals the migration barrier. Clusters aren't allowed for. A guest that prefers another sort of site has to pay that difference too. A removed host atom goes to a reservoir at either of two limits. Each is where the host meets that pure element (face-centred cubic Ni; diamond-cubic Si) or, if that comes first, where the other element's vacancies cost nothing. Each method has its own limits, which are named as in r²SCAN. These are outer bounds, which ignore antisites, the host's other compounds and any that the guest would form. A relaxation volume is by how much the defect would swell a free crystal, and directions are on the conventional cell's three axes.", "known_errors": "Against measurements, the main method's activation energies with equilibrium vacancies, taken at a pure element's chemical potential or midway between the two and not at these records' narrower limits, were 51% off on average (2.25 eV, and at worst 101% too high, for Mo in MoSi₂) for 10 cases in TiC, ZrC, NbC, NiAl, MoSi₂, TiSi₂, CoSi₂ and TiN, and 9 were too high. That misses our mark for the values. The other functionals erred alike. The cell's size and the search's limits explain a part. The rest, which wasn't tested, is probably that real samples are off stoichiometry, and diffuse by clusters of defects or along boundaries. So diffusion in a real film may be many decades faster. The barrier wasn't checked apart from the other terms. In tests, a final mesh 1.6 times as dense moved 9 barriers by 0.01 eV on average (0.4% of their size, and 0.03 eV at most), and 21 vacancies' formation energies by 0.03 eV on average (1.4% of their size, and 0.13 eV at most). Cells of twice the size moved 14 barriers by 0.09 eV on average (3.0% of their size, and 0.39 eV at most), and 12 vacancies' formation energies by 0.07 eV on average (2.3% of their size, and 0.29 eV at most). VASP in our DFT code's place moved 7 barriers by 0.01 eV on average (0.3% of their size, and 0.02 eV at most), and 4 vacancies' formation energies by 0.01 eV on average (0.3% of their size, and 0.02 eV at most). The search can miss a lower path or form. Of 53 routes that a test searched again, twice as hard and with other potentials, 4 ended with a saddle or a resting form over 0.1 eV lower, and 2 with one that much higher, by up to 23% of the barrier. Binding energies are less sure in proportion. The denser mesh moved 7 of them by 0.03 eV on average (9% of their size, and 0.06 eV at most), and the larger cells moved 10 by 0.04 eV (10%, and 0.14 eV at most).", "doubts": ["Some of these results are doubtful; see the notes after them."], "host": {"name": "Ni₃Si", "structure": "Cu₃Au type", "space_group": "Pm-3m (221)", "r²SCAN lattice constants, Å": [3.464, 3.464, 3.464], "r²SCAN bulk modulus, GPa": 240, "supercell": "108 sites, at least 10.39 Å from their images", "formation energy, eV per atom": {"r²SCAN": -0.43, "PBEsol": -0.53, "RPBE": -0.43, "optB86b-vdW": -0.45}, "r²SCAN mean Bader charges, e": {"Ni": -0.16, "Si": 0.47}, "r²SCAN chemical potentials, in eV from the pure elements'": {"Ni-rich": {"Ni": 0.0, "Si": -1.74}, "Si-rich": {"Ni": -0.58, "Si": 0.0}}}, "values": {"migration barrier, eV": {"r²SCAN": 1.25, "PBEsol": 1.25, "RPBE": 1.07, "optB86b-vdW": 1.13}, "vacancy's formation energy, eV": {"against pure Ni": {"r²SCAN": 1.57, "PBEsol": 1.7, "RPBE": 1.43, "optB86b-vdW": 1.56}, "Ni-rich": {"r²SCAN": 1.57, "PBEsol": 1.7, "RPBE": 1.43, "optB86b-vdW": 1.56}, "Si-rich": {"r²SCAN": 0.99, "PBEsol": 1.0, "RPBE": 0.86, "optB86b-vdW": 0.96}}, "activation energy with equilibrium vacancies, eV": {"Ni-rich": {"r²SCAN": 2.66, "PBEsol": 2.82, "RPBE": 2.36, "optB86b-vdW": 2.56}, "Si-rich": {"r²SCAN": 2.08, "PBEsol": 2.11, "RPBE": 1.79, "optB86b-vdW": 1.95}}, "binding energy of the lowest pair, eV": {"r²SCAN": 0.15, "PBEsol": 0.13, "RPBE": 0.14, "optB86b-vdW": 0.13}, "activation energy at a fixed concentration of vacancies, eV": {"r²SCAN": 1.1, "PBEsol": 1.12, "RPBE": 0.93, "optB86b-vdW": 1.0}, "r²SCAN binding energy of a pair 4.24 Å apart, partly with the quicker settings, eV": 0.02, "the path's highest hop that moves the guest": {"in which": "the guest moves 2.11 Å", "its top over the lowest pair, eV": {"r²SCAN": 1.23, "PBEsol": 1.14, "RPBE": 1.03, "optB86b-vdW": 1.03}}, "directions": "That barrier is for travel in all three dimensions.", "agreement": "r²SCAN, PBEsol, RPBE and optB86b-vdW put the migration barrier from 1.07 to 1.25 eV, a spread of 14% of r²SCAN's value."}, "rates": {"about": "Each is log₁₀ of a rate in s⁻¹, as ν exp(−E/kT) with that functional's energy. ν is 4.1 THz, the frequency in a sine-shaped well of the limiting hop's r²SCAN height, length and mass. That leaves out the entropy and the number of equivalent hops, which can add two or more decades, and an error of 0.1 eV is 0.75 decades at 400 °C.", "one pair's passages over the highest saddle": {"100 °C": {"r²SCAN": -4.2, "PBEsol": -4.2, "RPBE": -1.8, "optB86b-vdW": -2.7}, "400 °C": {"r²SCAN": 3.3, "PBEsol": 3.3, "RPBE": 4.6, "optB86b-vdW": 4.1}, "800 °C": {"r²SCAN": 6.8, "PBEsol": 6.8, "RPBE": 7.6, "optB86b-vdW": 7.3}}}, "the lowest form, in r²SCAN": {"form": "The guest is on a site of Ni, 0.04 Å from its centre. Empty site: Ni (3.4 Å from the guest).", "guest's nearest atoms' distances, Å": {"Si": [2.46, 2.46, 2.46, 2.46], "Ni": [2.51, 2.51, 2.52, 2.52, 2.53, 2.53, 2.53, 2.53]}, "guest's Bader charge, e": -0.56, "guest's Bader volume, Å³": 14.4, "guest's moment, μB": 0.11, "relaxation volume, Å³": 1.6, "atoms around the guest (x y z from it, Å)": "Si 1.74 1.74 -0.03; Si 1.74 -1.74 -0.03; Si -1.74 1.74 -0.03; Si -1.74 -1.74 -0.03; Ni 0.00 1.73 1.83; Ni 1.73 0.00 1.83; Ni 0.00 -1.73 1.82; Ni -1.73 0.00 1.82; Ni 1.74 0.00 -1.84; Ni 0.00 1.74 -1.84; Ni -1.74 0.00 -1.84; Ni 0.00 -1.74 -1.83; Ni 3.42 0.00 -0.04; Ni 0.00 3.42 -0.04; Ni -3.43 0.00 -0.04; Ni 0.00 -3.43 -0.04"}, "the highest saddle, in r²SCAN": {"on a hop in which": "an atom of Ni moves 2.35 Å", "that atom's nearest atoms' distances, Å": {"Si": [2.22, 2.23], "Ni": [2.32, 2.33, 2.56, 2.57, 2.73, 2.75]}, "guest's nearest atoms' distances, Å": {"Si": [2.44, 2.45, 2.45, 2.47], "Ni": [2.49, 2.5, 2.5, 2.51, 2.51, 2.52, 2.54, 2.54]}, "guest's Bader charge, e": -0.55, "guest's Bader volume, Å³": 14.2, "guest's moment, μB": 0.08, "relaxation volume, Å³": 4.0, "atoms around the guest (x y z from it, Å)": "Si 1.62 -1.83 -0.06; Si -1.71 1.75 0.00; Si 1.77 1.70 0.01; Si -1.70 -1.79 0.00; Ni -1.71 -0.03 1.81; Ni 0.06 1.73 -1.80; Ni 1.69 0.00 1.85; Ni 1.82 -0.03 -1.73; Ni -1.71 -0.02 -1.84; Ni -0.02 1.75 1.82; Ni 0.01 -1.79 1.80; Ni 0.03 -1.79 -1.81; Ni -3.35 -0.02 0.00; Ni 0.05 3.41 0.01; Ni 0.10 -0.03 -3.48"}, "path": {"about": "Energies here are r²SCAN's with the quicker settings, over form A, which is the lowest with the final ones. These hops can be repeated without end, and each round advances the guest by 2.45 Å along [0 1 -1] on average.", "forms": {"A": {"energy, eV": 0.0, "form": "The guest is on a site of Ni, 0.04 Å from its centre. Empty site: Ni (3.4 Å from the guest)."}, "B": {"energy, eV": 0.09, "form": "The guest is on a site of Ni, 0.18 Å from its centre. Empty site: Ni (2.3 Å from the guest)."}, "C": {"energy, eV": 0.14, "form": "The guest is on a site of Ni, 0.01 Å from its centre. Empty site: Ni (4.2 Å from the guest)."}, "D": {"energy, eV": 0.11, "form": "The guest is on a site of Ni, 0.0 Å from its centre. Empty site: Ni (3.5 Å from the guest)."}}, "hops": [{"from": "A", "to": "B", "in which": "an atom of Ni moves 2.28 Å", "top, eV": 0.93}, {"from": "B", "to": "C", "in which": "an atom of Ni moves 2.33 Å", "top, eV": 1.09}, {"from": "C", "to": "D", "in which": "an atom of Ni moves 2.35 Å", "top, eV": 1.24}, {"from": "D", "to": "C", "in which": "an atom of Ni moves 2.35 Å", "top, eV": 1.24}, {"from": "C", "to": "B", "in which": "an atom of Ni moves 2.33 Å", "top, eV": 1.09}, {"from": "B", "to": "B", "in which": "the guest moves 2.11 Å", "top, eV": 1.22}, {"from": "B", "to": "A", "in which": "an atom of Ni moves 2.28 Å", "top, eV": 0.93}]}, "notes_on_the_results": {"doubts": ["A host atom's hop limits the path, and atoms can take wrong sites well under its top. Cycles with two host atoms on wrong sites weren't tried, so the barrier is an upper bound."]}, "run_times": ["r²SCAN relaxation of the perfect supercell, in our DFT code (108 atoms): 38 s on 16 vCPUs (AMD EPYC).", "r²SCAN single points at the full cutoff, on the fine mesh with a search for lower electronic states, and on the coarse mesh, in our DFT code, 9 runs (107 to 108 atoms): 53 to 82 s each on one H100.", "single points in PBEsol, RPBE, optB86b-vdW, in our DFT code, 4 runs (107 to 108 atoms): 24 to 129 s each on one H100.", "relaxations of a reference crystal or molecule in each functional, in our DFT code, 8 runs (1 to 8 atoms): 6 to 20 s each on 8 vCPUs (AMD EPYC).", "a search for forms and paths with the learned potential PET-MAD-S 1.6, which only proposes structures (107 atoms): 713 s on 8 vCPUs (AMD EPYC).", "a stretch of the search for the lowest path, which is many r²SCAN relaxations and elastic bands, in our DFT code (107 atoms): 239 s on one H100.", "a search for single sites' forms with the learned potential PET-MAD-S 1.6, which only proposes structures, 2 runs (107 to 108 atoms): 70 to 270 s each on 4 vCPUs (AMD EPYC, Intel Xeon).", "r²SCAN relaxations of one site, in our DFT code, 2 runs (107 to 108 atoms): 102 to 371 s each on 8 vCPUs (AMD EPYC, AMD EPYC 9755)."]}